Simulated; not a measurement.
{"formula": "CeNiB4", "space_group": "I4/mmm", "property": "orbital make-up of the electronic states", "method": {"name": "r²SCAN, with Löwdin's projections of the states", "program": "our DFT code", "known_error": "In our tests on 61 crystals, our DFT code and VASP agreed within 0.05 eV on a centre and 1 point on a share nine times in ten, but another choice of orbitals often changes a share by 10 to 60% of itself, and typically moves a centre by 0.1 eV, or by 0.3 for an early metal's d and 0.7 for a metal's p."}, "notes": ["Our DFT code projects the states on free atoms' orbitals, made orthogonal by Löwdin's method, and our own script averages over energy, so counts and shares are approximate.", "A shell's centre is the mean energy of the middle 80% of its filled states, over all its element's atoms, and its marks are the means around their 10% and 90% points. Its count includes its share of the bonds, so a formally empty shell has one too.", "Energies are from the Fermi level, and states are counted down to −12 eV, or −17 for Ce 5d and B 2p. A shell may have gaps between its marks, so its centre is a mean and needn't be a level. Weight in a distant band can pull a mark far out, and the centre too.", "Densities of states are of both spins, and are converged to about 5%, except beside narrow peaks and in dips. Those at the Fermi level are averaged over about 0.1 eV, so beside a steep edge they take in its tail.", "The rest of the states lies in shells that aren't named, such as most elements' outer s, or in no orbital, as between the atoms. Most metals' empty p shells aren't projected on, so their neighbours' counts and shares take in part of that weight.", "The d shell of Ce is wide enough to take in part of the neighbours' states, so its weight in the filled states and at the Fermi level can be too high.", "These states are calculated without spin–orbit coupling, which would split Ce 4f.", "The remaining notes are on the crystal's structure and ground state.", "r²SCAN leaves the 4f electron of trivalent Ce at the Fermi level, which can make an insulator a metal. A partly filled 4f shell has several states in r²SCAN, and a calculation can end in one that is up to 0.1 eV per atom above the lowest."], "values": {"filled_shells": {"Ce 5d": {"electrons_per_atom": 2.2, "centre_eV": -3.74, "lower_mark_eV": -9.1, "upper_mark_eV": -0.5}, "Ce 4f": {"electrons_per_atom": 1.0, "centre_eV": -1.04, "lower_mark_eV": -3.6, "upper_mark_eV": -0.1}, "Ni 3d": {"electrons_per_atom": 8.6, "centre_eV": -2.58, "lower_mark_eV": -4.2, "upper_mark_eV": -1.1}, "B 2p": {"electrons_per_atom": 2.4, "centre_eV": -4.56, "lower_mark_eV": -9.8, "upper_mark_eV": -1.4}}, "states_at_the_fermi_level_per_eV_per_atom": 0.69, "mean_states_per_eV_per_atom_in_ranges_from_the_fermi_level": {"−1.5 to 0 eV": 0.39, "−0.3 to 0 eV": 0.61, "0 to 0.3 eV": 0.76, "0 to 1.5 eV": 1.58}, "shares_at_the_fermi_level_percent": {"Ce 4f": 46, "Ni 3d": 22, "B 2p": 16, "Ce 5d": 13, "the rest": 3}, "states_at_the_fermi_level_per_eV_per_atom_of_its_element": {"Ce 5d": 0.53, "Ce 4f": 1.92, "Ni 3d": 0.92, "B 2p": 0.17}}, "structure": {"cell": {"a": 7.599, "c": 8.573}, "sites": [["Ce", "4d", 0, 0.5, 0.25], ["Ce", "4e", 0, 0, 0.2984], ["Ni", "8i", 0.2268, 0, 0], ["B", "16l", 0.2248, 0.3884, 0], ["B", "16m", 0.2338, 0.2338, 0.1525]], "relaxed_in": "r²SCAN", "starting_structure": "a calculated one from the Materials Project"}, "ground_state": {"method": "r²SCAN", "program": "our DFT code", "energy_above_hull_meV_per_atom": 0, "magnetic_order": "none"}, "notes_on_the_results": {"notes": ["Within 1.5 eV of the Fermi level the density of states, per eV and atom and averaged over about 0.1 eV, is highest (4.10) at +0.65 eV. It stays above half of that from +0.43 to +0.88 eV. Within 1.5 eV of the Fermi level it is lowest (0.15) at −0.55 eV."]}, "run_times": {"this_property": ["Our DFT code, r²SCAN single point with density of states (24 atoms, 7×7×7 k-mesh, 12×12×12 k-mesh for the density of states): 48 s on 16 vCPUs (AMD EPYC)."]}}